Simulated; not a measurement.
{"fragment": "CH3", "formula": "CH3", "covered_by": "Al*, 24 in the cell, or 17.1 a nm²", "face": "Al₃Ti(110)", "about": "Part of a network of reactions for the thermal atomic layer deposition of Al3Ti on itself. The slab was cut from the crystal at rev-vdW-DF2's lattice (a = 3.833, c = 8.610 Å), and is 8.1 Å thick, with its lowest 57% of atoms held and Al outermost. In rev-vdW-DF2 it had the lowest surface energy of 23 endings of 9 low-index faces that aren't polar, each in its smallest cell, at chemical potentials midway between those of the film's equilibria with its two neighbouring solids. In rev-vdW-DF2's tests of this slab with Cl, CO and an adatom, a finer k-mesh than the energies' moved an energy of adsorption by up to 0.03 eV (1.9%), a wider cell (where the site was the same) by 0.007 eV (0.5%), and more held layers by 0.07 eV (4.5%), where the percentages are of those energies' mean size.", "method": "Plane-wave PAW DFT in our DFT code. rev-vdW-DF2 made the structures and vibrations, from starts that learned potentials proposed, and r²SCAN+rVV10, optB88-vdW and RPBE are single points on those structures. optB88-vdW is close kin to rev-vdW-DF2, so their agreement shows little. RPBE has no dispersion, so it binds large fragments too weakly, to the slab and to each other. A star marks what is adsorbed. Energies are electronic, with no zero-point energy unless they say so. PET-MAD ran with D3 dispersion. The slab is Al66Ti18, with its lowest 48 atoms held, in a cell of 1.40 nm² by 27.5 Å, with a dipole correction. Its k-mesh is 2×2 shifted for structures and 3×3 shifted for energies, which are extrapolated from a Gaussian smearing of 0.2 eV. Each energy had a search for lower electronic states. rev-vdW-DF2's also tested for a magnet, and the other methods have spin only where it found one. In a bond or a structure the slab's atoms are marked (s) and the layer's (l), and z is from the slab's highest atom under the layer alone. Atoms count as bonded within 1.22 times the sum of their covalent radii plus 0.1 Å, and hollows of different stacking aren't told apart. Wavenumbers are with the slab held still, so by the reduced mass the stretch of a bond to one of its atoms is too low, by up to about half where that atom is much the lighter. The layer is held still too, so the stretch of a heavy atom's bond to one of its light atoms can be several times too low. The layer serves as the surface. Its atoms stay near their places in the lowest arrangement found in which all touch the slab, and none of the slab's moves by over about 1.8 Å. Each energy is taken against that layer alone. Whatever the equation names is added to the whole layer. Whether such a layer would form, or last at a process's temperature, isn't tested here.", "the_layer_alone_in_rev-vdW-DF2": {"copies_by_their_bonds": {"Al to 1 Al": 12, "Al to 5 Al": 6, "Al to 4 Al and 1 Ti": 6}, "contacts_of_bonding_length_between_copies": {"Al–Al": 72}}, "known_errors": ["Against 9 binding energies of H, O and small molecules on Ru, Rh and Ir, derived from measurements, the mean absolute error was 0.33 eV (29% of the mean size) in rev-vdW-DF2, 0.49 (43%) in r²SCAN+rVV10, 0.33 (29%) in optB88-vdW and 0.29 (25%) in RPBE. In rev-vdW-DF2, all of them were too strong. RPBE's error is mostly that of NH₃ and two alkanes, which it binds too weakly or not at all. In rev-vdW-DF2, 7 differences between them of over 0.2 eV (0.61 on average) were 25% off, and 100% had the right sign. So rev-vdW-DF2 missed our pass mark (0.2 eV and 25%, with differences under 50% off and 85% right in sign). Trends between faces are barely tested. No measured case had a halogen, a precursor or a large ligand, or was on Mo or a compound.", "That check is of clean faces. Among spectators only two values were checked, water's binding among O on Ru and CO's barrier to burning among O on Rh (with 0.44 of a layer, against the measured 0.5), and the mean absolute error was 0.18 eV (20% of the mean size) in rev-vdW-DF2, 0.33 (37%) in r²SCAN+rVV10, 0.18 (21%) in optB88-vdW and 0.27 (30%) in RPBE. These are too few for a pass.", "A lower arrangement may exist. A fragment that is no step's reactant has seldom had such a start.", "Of 161 random states and tops on covered faces, a search twice as long from another seed found one lower by over 0.1 eV for 29 (18%), by 1.12 eV at most, and only a higher one for 25. It found one for 1 of the 2 that had none.", "In 14 random cases with no spin in the narrower cells, VASP's r²SCAN+rVV10 gave the saddles' heights over their two ends within 0.008 eV of this program's on average (1.0% of their mean size), and 0.04 eV at worst."], "search": "The learned potential PET-MAD relaxed 32 starts, and then 16 changes to the lowest. Another learned potential relaxed the lowest again, with more starts. DFT relaxed 3 of the proposed structures.", "reaction": "CH3(g) → CH3*", "its_energy_eV": {"covered": {"rev-vdW-DF2": -1.99, "r²SCAN+rVV10": -1.84, "optB88-vdW": -2.01, "RPBE": -1.66, "range": "0.35 eV, 19% of their mean size (0.17 eV without RPBE)", "signs": "agree"}, "clean": {"rev-vdW-DF2": -1.94, "r²SCAN+rVV10": -1.76, "optB88-vdW": -1.95, "RPBE": -1.61}}, "rise_from_the_clean_face_eV": {"rev-vdW-DF2": -0.06, "r²SCAN+rVV10": -0.08, "optB88-vdW": -0.06, "RPBE": -0.05, "range": "0.03 eV, of values near zero (0.02 eV without RPBE)", "signs": "agree"}, "in_rev-vdW-DF2": {"bonded": "C to 1 Al", "bonded_on_the_clean_face": "C to 1 Al", "bonds_to_the_slab_Å": {"C1–Al(l)": [2.0]}, "own_bonds_Å": {"C1–H2": 1.1, "C1–H3": 1.1, "C1–H4": 1.1}, "bader_charge_e": -0.7, "bader_charges_e": {"C1": -0.69, "H2": -0.01, "H3": -0.0, "H4": -0.01}, "work_function_eV": {"the_layer_alone": 4.32, "with_it": 4.36}, "structure_Å": "C1 0.00 0.00 5.10; H2 -0.83 0.64 5.44; H3 -0.16 -1.01 5.51; H4 0.94 0.39 5.51; Al(l) 0.07 -0.11 3.10"}, "run_times": ["a search for a fragment's layers with the learned potential PET-MAD (114 atoms): 1,811 s on 16 vCPUs (AMD EPYC).", "anneals by molecular dynamics, and relaxations with a learned potential, and not DFT (108 atoms): 63 s on one shared H100.", "relaxations with a learned potential, and not DFT, 2 runs (108 to 112 atoms): 2 to 10 s each on one shared H100.", "rev-vdW-DF2 relaxation of a slab in our DFT code, 7 runs (108 to 112 atoms): 62 to 356 s each on 16 vCPUs (AMD EPYC, Intel Xeon).", "rev-vdW-DF2 single point on a slab in our DFT code, with a search for lower electronic states, 4 runs (108 to 112 atoms): 50 to 523 s each on 16 vCPUs (AMD EPYC, Intel Xeon).", "a search for a fragment's poses with the learned potential PET-MAD (112 atoms): 134 s on 16 vCPUs (Intel Xeon).", "r²SCAN+rVV10 single point on a slab in our DFT code, with a search for lower electronic states, 2 runs (108 to 112 atoms): 112 to 138 s each on 16 vCPUs (AMD EPYC).", "optB88-vdW single point on a slab in our DFT code, with a search for lower electronic states, 2 runs (108 to 112 atoms): 67 to 130 s each on 16 vCPUs (Intel Xeon).", "RPBE single point on a slab in our DFT code, with a search for lower electronic states, 2 runs (108 to 112 atoms): 28 to 35 s each on 16 vCPUs (AMD EPYC).", "rev-vdW-DF2 force constants of an adsorbate by finite differences in our DFT code (112 atoms): 341 s on 16 vCPUs (AMD EPYC)."]}